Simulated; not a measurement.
{"formula": "ZnS", "space_group": "F-43m", "property": "a dopant's or impurity's charge states, levels and formation energy", "of": {"defect": "W on Zn's site"}, "series": ["Guests on Zn's site in ZnS (F-43m)", "W on Zn's site in different crystals"], "results": {"r²SCAN": {"method": {"name": "r²SCAN supercell at one k-point, searched from several starting structures in PBEsol, corrected for its size, and set against HSE06's band edges, with the energies of the states that are stable or nearly so from a larger supercell of 128 atoms", "program": "VASP 6.6.1 for the supercells and the alignment of the band edges, and our DFT code for the host's permittivities, gap in HSE06 and competing phases, with our own scripts for the search, the relaxations and the size correction", "known_error": "As it's run here, against 33 measured levels of 4d and 5d metals on a site (21 in Si or Ge), this method was 0.18 eV off on average, or 14% of the gap (35% at worst), and mostly too high, where guessing mid-gap is 26% off. Any that it didn't find in the gap (5) count as at its edge. That passed our mark. The tests of the method as it's run here weren't blind: the calculation, and our rules for which values count, were refined after results on those cases had been seen, though nothing was fitted to them. Formation energies were checked only for 8 interstitial 3d metals in Si, and were 0.43 eV (16%) from measured ones on average, and mostly too low.", "formation_energies": "They are VASP's, all lowered by 0.08 eV, which is our DFT code's difference from it on single points at a charge of +1, each with its own elements. That is because VASP's PAW files here are lighter."}, "values": {"host_band_gap_in_HSE06_eV": 3.38, "stable_charges": [3, 2, 1, 0, -1], "transition_levels": [{"charges": "+3/+2", "above_valence_band_eV": 0.01, "below_conduction_band_eV": 3.36}, {"charges": "+2/+1", "above_valence_band_eV": 1.59, "below_conduction_band_eV": 1.79}, {"charges": "+1/0", "above_valence_band_eV": 2.35, "below_conduction_band_eV": 1.03}, {"charges": "0/-1", "above_valence_band_eV": 3.29, "below_conduction_band_eV": 0.09}], "formation_energy_with_fermi_level_at_valence_band_top_eV": {"+4": 0.46, "+3": 0.14, "+2": 0.16, "+1": 1.74, "0": 4.09, "-1": 7.37, "-2": 10.94, "-3": 14.97}, "formation_energy_with_fermi_level_in_mid_gap_eV": 3.43, "growth_for_these_energies": {"favours_the_defect": "most", "chemical_potentials_from_elements_at_0_K_eV": {"W": 0.0, "Zn": -0.61}, "in_equilibrium_with": ["elemental W", "solid WS₂ from the Materials Project"]}, "unpaired_electrons": {"+3": 1, "+2": 2, "+1": null, "0": 0, "-1": 5}}, "bader_charges": {"method": "Bader's partition of r²SCAN's density in our DFT code, on VASP's structures and spins, in units of e. They are usually much smaller than formal charges.", "by_the_cell's_charge": {"+3": {"guest": 1.78, "atom_that_it_replaces": 0.97, "nearest_neighbours": [{"element": "S", "count": 4, "mean_charge": -0.83, "in_the_perfect_crystal": -0.97}]}, "+2": {"guest": 1.63, "atom_that_it_replaces": 0.97, "nearest_neighbours": [{"element": "S", "count": 4, "mean_charge": -0.9, "in_the_perfect_crystal": -0.97}]}, "+1": {"guest": 1.41, "atom_that_it_replaces": 0.97, "nearest_neighbours": [{"element": "S", "count": 4, "mean_charge": -0.94, "in_the_perfect_crystal": -0.97}]}, "0": {"guest": 1.17, "atom_that_it_replaces": 0.97, "nearest_neighbours": [{"element": "S", "count": 4, "mean_charge": -0.97, "in_the_perfect_crystal": -0.97}]}, "−1": {"guest": 0.83, "atom_that_it_replaces": 0.97, "nearest_neighbours": [{"element": "S", "count": 4, "mean_charge": -1.04, "in_the_perfect_crystal": -0.97}]}}}, "second_code": {"method": "Our DFT code repeated the stable states in r²SCAN as single points on VASP's structures and spins, with its own PAW files and its own energies of the elements. It then searched each for a lower electronic state, with the spin free and the atoms held. The structures, the band edges, any change in a larger supercell and any hydrogen-like estimate are taken from the first calculation, so those aren't checked.", "levels_above_valence_band": {"(+3/+2)": {"VASP_eV": 0.01, "dft_eV": 0.03, "difference_as_percent_of_the_gap": 0.6}, "(+2/+1)": {"VASP_eV": 1.59, "dft_eV": 1.61, "difference_as_percent_of_the_gap": 0.8}, "(+1/0)": {"VASP_eV": 2.35, "dft_eV": 2.38, "difference_as_percent_of_the_gap": 1.1}, "(0/−1)": {"VASP_eV": 3.29, "dft_eV": 3.27, "difference_as_percent_of_the_gap": -0.6}}, "formation_energy_from_the_elements_in_mid_gap": {"VASP_eV": 4.12, "dft_eV": 4.04, "difference_as_percent": -2.0}, "search_by_charge": {"+3": "It found no state more than 0.05 eV lower.", "+2": "It found no state more than 0.05 eV lower.", "+1": "It found no state more than 0.05 eV lower.", "0": "It found no state more than 0.05 eV lower.", "−1": "It found no state more than 0.05 eV lower."}}, "g0w0": {"method": "Our DFT code ran G₀W₀ from r²SCAN, without spin–orbit coupling, on the host's own cell, with a k-mesh of 4×4×4, and on the defect's closed shells, with the supercell's 54 sites and one k-point. A closed shell's quasiparticle gives the level with the atoms held, and our own code corrects that for the cell's size, taking its charge as a point. VASP's energy of the relaxation that follows is added where an electron leaves, and subtracted where one arrives. A level that takes several electrons at once is the mean of its steps. These levels weren't converged in the cell's size or checked against measurements, and a d or f level can depend strongly on the functional from which G₀W₀ starts.", "host's_gap_eV": 3.76, "levels": {"(+1/0)": {"r²SCAN's_level_as_percent_of_HSE06's_gap": 69, "G₀W₀'s_level_above_its_valence_band_eV": 2.8, "as_percent_of_its_gap": 74, "steps": [{"from_charge": 0, "to_charge": 1, "G₀W₀'s_level_with_the_atoms_held_eV": 2.56, "r²SCAN's_relaxation_energy_eV": 0.23, "change_in_a_larger_supercell_eV": 0.01}]}}}}, "HSE06": {"method": {"name": "HSE06 supercell at one k-point, with the atoms relaxed from where r²SCAN left them after a search in PBEsol, and also from where the other hybrid did, and corrected for its size, with r²SCAN's changes of energy in a larger supercell of 128 atoms", "program": "Our DFT code, after the semilocal runs in VASP 6.6.1, with our own scripts for the search, the relaxations and the size correction", "known_error": "As it's run here, against 33 measured levels of 4d and 5d metals on a site (21 in Si or Ge), this method was 0.12 eV off on average, or 10% of the gap (32% at worst), and mostly too high, where guessing mid-gap is 26% off. Any that it didn't find in the gap (6) count as at its edge. That passed our mark. The tests of the method as it's run here weren't blind: the calculation, and our rules for which values count, were refined after results on those cases had been seen, though nothing was fitted to them."}, "values": {"host_band_gap_eV": 3.38, "stable_charges": [2, 1, 0, -1], "transition_levels": [{"charges": "+2/+1", "above_valence_band_eV": 1.51, "below_conduction_band_eV": 1.86}, {"charges": "+1/0", "above_valence_band_eV": 2.41, "below_conduction_band_eV": 0.97}, {"charges": "0/-1", "above_valence_band_eV": 3.14, "below_conduction_band_eV": 0.24}], "capture_of_a_carrier": {"charge_before": 2, "captures": "electron", "zero_phonon_line_eV": 1.86, "relaxation_energy_eV": 0.28, "mean_phonon_energy_meV": 31, "huang_rhys_factor": 9.2, "classical_barrier_to_nonradiative_capture_eV": 2.23, "emission_peak_if_radiative_eV": 1.58, "emission_width_at_300_K_eV": 0.3}}}, "DD-RSH-CAM": {"method": {"name": "DD-RSH-CAM supercell at one k-point, with the atoms relaxed from where r²SCAN left them after a search in PBEsol, and corrected for its size, with r²SCAN's changes of energy in a larger supercell of 128 atoms", "program": "Our DFT code, after the semilocal runs in VASP 6.6.1, with our own scripts for the search, the relaxations and the size correction", "known_error": "As it's run here, against 31 measured levels of 4d and 5d metals on a site (21 in Si or Ge), this method was 0.17 eV off on average, or 13% of the gap (32% at worst), and mostly too high, where guessing mid-gap is 25% off. Any that it didn't find in the gap (6) count as at its edge. That passed our mark. It gave no value for 2 more. The tests of the method as it's run here weren't blind: the calculation, and our rules for which values count, were refined after results on those cases had been seen, though nothing was fitted to them."}, "values": {"host_band_gap_eV": 4.09, "stable_charges": [3, 2, 1, 0, -1], "transition_levels": [{"charges": "+3/+2", "above_valence_band_eV": 0.13, "below_conduction_band_eV": 3.96}, {"charges": "+2/+1", "above_valence_band_eV": 1.85, "below_conduction_band_eV": 2.25}, {"charges": "+1/0", "above_valence_band_eV": 2.81, "below_conduction_band_eV": 1.29}, {"charges": "0/-1", "above_valence_band_eV": 3.57, "below_conduction_band_eV": 0.52}], "capture_of_a_carrier": {"charge_before": 2, "captures": "electron", "zero_phonon_line_eV": 2.25, "relaxation_energy_eV": 0.47, "mean_phonon_energy_meV": 35, "huang_rhys_factor": 13.3, "classical_barrier_to_nonradiative_capture_eV": 1.7, "emission_peak_if_radiative_eV": 1.78, "emission_width_at_300_K_eV": 0.39}}}}, "formation_energy_from_the_elements_in_mid_gap": {"about": "The guest comes from its element at 0 K, and any atom that it replaces returns to its own, so no compound limits their chemical potentials. The Fermi level is in the middle of HSE06's gap, and each method has its own lowest charge there. The elements have r²SCAN's structures and magnetic orders in each method, but for weak moments and moves worth under 0.05 eV, and any change that r²SCAN found in a larger supercell is added in each. Unless it's noted otherwise, the r²SCAN and rev-vdW-DF2 values are VASP's, shifted by our DFT code's difference from it on single points in r²SCAN. The HSE06 value comes from the same code and supercells as its levels, with no dispersion forces. The rev-vdW-DF2 value comes from single points in VASP on r²SCAN's structures and spins, at each charge within 0.5 eV of the lowest in r²SCAN. HSE06's and rev-vdW-DF2's formation energies haven't been checked against measurements. HSE06's value rests on elemental W, and a hybrid is poorly suited to a metal with partly filled d bands.", "r²SCAN": {"program": "VASP, shifted towards our DFT code", "charge": 1, "energy_eV": 4.04}, "HSE06": {"program": "our DFT code", "charge": 1, "energy_eV": 4.13, "by_charge_with_fermi_level_at_valence_band_top_eV": {"+2": 0.93, "+1": 2.45, "0": 4.85, "−1": 7.99}}, "rev-vdW-DF2": {"program": "VASP, shifted towards our DFT code", "charge": 1, "energy_eV": 4.09}, "agreement": {"on_the_sign": "they agree", "spread_eV": 0.09, "spread_as_percent_of_the_mean_size": 2}}, "explaining_quantities": {"about": "These are for the first supercell, and the charges that came out stable, except those whose energy is only an estimate. Each functional relaxes from the last one's structure, and stops once it's predicted to gain under 8 meV more (16 in r²SCAN, after its first step), so distances may be a few hundredths of an Å off its own minimum, or still the last one's. One k-point can split bonds that should be equal, by as much as 6% for a soft centre in a narrow gap, and so a splitting of that size doesn't show a real distortion. A guest's move off its site may be false too. Orbitals are Kohn–Sham ones at the supercell's one k-point, which misses the band edges, and count from that functional's own valence-band top with no correction for the cell's charge, so they aren't transition levels. The nearest atoms needn't all be bonded.", "host_band_edges_on_r²SCAN's_structure_with_the_mean_potentials_aligned": {"r²SCAN": {"valence_band_top_eV": 0.0, "conduction_band_bottom_eV": 2.7}, "HSE06": {"valence_band_top_eV": -0.45, "conduction_band_bottom_eV": 2.92}}, "host_static_permittivity_in_r²SCAN_principal_values": [8.5, 8.5, 8.5], "r²SCAN": {"moments_and_shares": "within VASP's atomic spheres", "nearest_atoms_of_the_replaced_atom_Å": {"S": [2.33, 2.33, 2.34, 2.34]}, "by_charge": {"+3": {"no_atom_moved_in_this_functional": true, "nearest_atoms_Å": {"S": [2.25, 2.25, 2.26, 2.27]}, "guest_off_its_site_Å": 0.05, "largest_move_of_a_host_atom_Å": 0.2, "the_cell's_moment_μB": 1, "moment_on_the_guest_μB": 0.77, "highest_filled_orbital": {"eV": 0.22, "percent_on_the_guest": 60}, "lowest_empty_orbital": {"eV": 0.57, "percent_on_the_guest": 64}}, "+2": {"nearest_atoms_Å": {"S": [2.31, 2.32, 2.32, 2.32]}, "guest_off_its_site_Å": 0.04, "largest_move_of_a_host_atom_Å": 0.11, "the_cell's_moment_μB": 2, "moment_on_the_guest_μB": 1.55, "highest_filled_orbital": {"eV": 0.23, "percent_on_the_guest": 61}, "lowest_empty_orbital": {"eV": 1.77, "percent_on_the_guest": 78}}, "+1": {"is_settled": false, "nearest_atoms_Å": {"S": [2.32, 2.32, 2.33, 2.33]}, "guest_off_its_site_Å": 0.03, "largest_move_of_a_host_atom_Å": 0.07, "the_cell's_moment_μB": 1, "moment_on_the_guest_μB": 0.78, "highest_filled_orbital": {"eV": 1.68, "percent_on_the_guest": 78}, "lowest_empty_orbital": {"eV": 2.12, "percent_on_the_guest": 78}}, "0": {"nearest_atoms_Å": {"S": [2.34, 2.34, 2.35, 2.35]}, "guest_off_its_site_Å": 0.01, "largest_move_of_a_host_atom_Å": 0.03, "the_cell's_moment_μB": 0, "highest_filled_orbital": {"eV": 2.09, "percent_on_the_guest": 79}, "lowest_empty_orbital": {"eV": 3.06, "percent_on_the_guest": 67}}, "-1": {"nearest_atoms_Å": {"S": [2.38, 2.39, 2.49, 2.5]}, "guest_off_its_site_Å": 0.27, "largest_move_of_a_host_atom_Å": 0.23, "the_cell's_moment_μB": 5, "moment_on_the_guest_μB": 3.25, "highest_filled_orbital": {"eV": 2.58, "percent_on_the_guest": 71}, "lowest_empty_orbital": {"eV": 3.58, "percent_on_the_guest": 12}}}}, "HSE06": {"moments_and_shares": "Hirshfeld's and Voronoi's, in our DFT code", "nearest_atoms_of_the_replaced_atom_Å": {"S": [2.33, 2.33, 2.34, 2.34]}, "by_charge": {"+2": {"nearest_atoms_Å": {"S": [2.3, 2.3, 2.3, 2.3]}, "guest_off_its_site_Å": 0.04, "largest_move_of_a_host_atom_Å": 0.11, "the_cell's_moment_μB": 2, "moment_on_the_guest_μB": 1.44, "highest_filled_orbital": {"eV": 0.24, "percent_on_the_guest": 43}, "lowest_empty_orbital": {"eV": 2.55, "percent_on_the_guest": 55}}, "+1": {"no_atom_moved_in_this_functional": true, "nearest_atoms_Å": {"S": [2.32, 2.32, 2.33, 2.33]}, "guest_off_its_site_Å": 0.03, "largest_move_of_a_host_atom_Å": 0.07, "the_cell's_moment_μB": 1, "moment_on_the_guest_μB": 0.74, "highest_filled_orbital": {"eV": 1.67, "percent_on_the_guest": 58}, "lowest_empty_orbital": {"eV": 3.01, "percent_on_the_guest": 56}}, "0": {"nearest_atoms_Å": {"S": [2.32, 2.33, 2.34, 2.34]}, "guest_off_its_site_Å": 0.0, "largest_move_of_a_host_atom_Å": 0.03, "the_cell's_moment_μB": 0, "highest_filled_orbital": {"eV": 2.2, "percent_on_the_guest": 58}, "lowest_empty_orbital": {"eV": 3.89, "percent_on_the_guest": 38}}, "-1": {"nearest_atoms_Å": {"S": [2.4, 2.4, 2.53, 2.53]}, "guest_off_its_site_Å": 0.32, "largest_move_of_a_host_atom_Å": 0.25, "the_cell's_moment_μB": 5, "moment_on_the_guest_μB": 3.42, "highest_filled_orbital": {"eV": 2.66, "percent_on_the_guest": 53}, "lowest_empty_orbital": {"eV": 4.3, "percent_on_the_guest": 6}}}}, "DD-RSH-CAM": {"moments_and_shares": "Hirshfeld's and Voronoi's, in our DFT code", "nearest_atoms_of_the_replaced_atom_Å": {"S": [2.33, 2.33, 2.34, 2.34]}, "by_charge": {"+3": {"nearest_atoms_Å": {"S": [2.24, 2.24, 2.25, 2.25]}, "guest_off_its_site_Å": 0.04, "largest_move_of_a_host_atom_Å": 0.19, "the_cell's_moment_μB": 1, "moment_on_the_guest_μB": 0.74, "highest_filled_orbital": {"eV": 0.1, "percent_on_the_guest": 37}, "lowest_empty_orbital": {"eV": 1.88, "percent_on_the_guest": 48}}, "+2": {"nearest_atoms_Å": {"S": [2.3, 2.3, 2.3, 2.3]}, "guest_off_its_site_Å": 0.04, "largest_move_of_a_host_atom_Å": 0.11, "the_cell's_moment_μB": 2, "moment_on_the_guest_μB": 1.48, "highest_filled_orbital": {"eV": 0.14, "percent_on_the_guest": 39}, "lowest_empty_orbital": {"eV": 3.27, "percent_on_the_guest": 46}}, "+1": {"nearest_atoms_Å": {"S": [2.36, 2.36, 2.37, 2.37]}, "guest_off_its_site_Å": 0.12, "largest_move_of_a_host_atom_Å": 0.16, "the_cell's_moment_μB": 3, "moment_on_the_guest_μB": 2.24, "highest_filled_orbital": {"eV": 1.53, "percent_on_the_guest": 49}, "lowest_empty_orbital": {"eV": 3.67, "percent_on_the_guest": 48}}, "0": {"nearest_atoms_Å": {"S": [2.38, 2.39, 2.4, 2.42]}, "guest_off_its_site_Å": 0.12, "largest_move_of_a_host_atom_Å": 0.17, "the_cell's_moment_μB": 4, "moment_on_the_guest_μB": 2.87, "highest_filled_orbital": {"eV": 2.33, "percent_on_the_guest": 51}, "lowest_empty_orbital": {"eV": 4.11, "percent_on_the_guest": 49}}, "-1": {"nearest_atoms_Å": {"S": [2.4, 2.4, 2.53, 2.53]}, "guest_off_its_site_Å": 0.34, "largest_move_of_a_host_atom_Å": 0.26, "the_cell's_moment_μB": 5, "moment_on_the_guest_μB": 3.48, "highest_filled_orbital": {"eV": 2.76, "percent_on_the_guest": 53}, "lowest_empty_orbital": {"eV": 5.04, "percent_on_the_guest": 7}}}}}, "structure": {"host": {"relaxed_in": "r²SCAN", "relaxed_by": "our DFT code", "cell": {"a": 5.39}, "sites": [["Zn", "4a", 0, 0, 0], ["S", "4c", 0.25, 0.25, 0.25]], "starting_structure": "a measured one from the Crystallography Open Database"}, "defect_in_r²SCAN": {"supercell_vectors_Å": [[-8.085, 0.0, 8.085], [0.0, 8.085, 8.085], [-8.085, 8.085, 0.0]], "the_16_nearest_atoms_from_the_guest_by_charge_Å": {"+3": [["S", -1.3, 1.33, -1.26], ["S", 1.3, 1.34, 1.26], ["S", -1.37, -1.27, 1.28], ["S", 1.36, -1.27, -1.29], ["Zn", 0.09, -2.73, 2.77], ["Zn", 2.78, -2.73, 0.09], ["Zn", -2.78, -2.73, -0.1], ["Zn", -0.1, -2.73, -2.79], ["Zn", -2.78, 0.15, 2.77], ["Zn", 2.78, -0.05, 2.78], ["Zn", 2.77, 0.15, -2.79], ["Zn", -2.79, -0.05, -2.8], ["Zn", 2.77, 2.83, -0.11], ["Zn", -2.78, 2.83, 0.1], ["Zn", -0.12, 2.85, 2.8], ["Zn", 0.11, 2.86, -2.81]], "+2": [["S", -1.33, 1.36, -1.32], ["S", 1.32, 1.37, 1.32], ["S", -1.36, -1.32, 1.35], ["S", 1.35, -1.32, -1.36], ["Zn", 2.76, -2.72, 0.06], ["Zn", 0.06, -2.72, 2.76], ["Zn", -2.76, -2.72, -0.07], ["Zn", -0.06, -2.72, -2.76], ["Zn", 2.75, -0.02, 2.75], ["Zn", -2.76, -0.02, -2.76], ["Zn", -2.76, 0.1, 2.75], ["Zn", 2.75, 0.1, -2.76], ["Zn", 2.75, 2.79, -0.07], ["Zn", -0.07, 2.79, 2.75], ["Zn", 0.07, 2.79, -2.76], ["Zn", -2.76, 2.79, 0.07]], "+1, not settled": [["S", 1.36, -1.33, -1.33], ["S", -1.37, -1.33, 1.33], ["S", 1.33, 1.37, 1.33], ["S", -1.34, 1.37, -1.33], ["Zn", 0.03, -2.69, 2.73], ["Zn", -0.04, -2.69, -2.73], ["Zn", 2.73, -2.71, 0.03], ["Zn", -2.74, -2.7, -0.03], ["Zn", 2.72, 0.06, -2.73], ["Zn", -2.73, 0.06, 2.73], ["Zn", 2.72, 0.0, 2.73], ["Zn", 2.71, 2.75, -0.03], ["Zn", -2.74, 0.0, -2.73], ["Zn", -2.72, 2.75, 0.03], ["Zn", -0.04, 2.76, 2.73], ["Zn", 0.03, 2.76, -2.73]], "0": [["S", 1.34, -1.37, -1.34], ["S", -1.34, -1.36, 1.35], ["S", 1.35, 1.34, 1.37], ["S", -1.37, 1.35, -1.36], ["Zn", 2.69, -0.01, -2.69], ["Zn", 2.7, 2.7, 0.01], ["Zn", 0.0, 2.7, -2.71], ["Zn", -2.71, -0.02, 2.71], ["Zn", -0.01, -2.71, -2.7], ["Zn", 2.7, -2.71, 0.01], ["Zn", -2.71, -2.71, 0.01], ["Zn", 0.0, 2.7, 2.72], ["Zn", -0.01, -2.71, 2.71], ["Zn", -2.72, 2.71, 0.0], ["Zn", 2.71, -0.01, 2.72], ["Zn", -2.72, -0.01, -2.71]], "-1": [["S", -1.47, 1.13, -1.48], ["S", 1.5, 1.12, 1.49], ["S", -1.31, -1.62, 1.37], ["S", 1.37, -1.62, -1.32], ["Zn", -2.66, 2.41, 0.01], ["Zn", 0.02, 2.42, -2.67], ["Zn", 0.03, 2.41, 2.71], ["Zn", 2.71, 2.41, 0.03], ["Zn", -2.64, -0.28, 2.69], ["Zn", 2.7, -0.28, -2.65], ["Zn", -2.72, -0.3, -2.73], ["Zn", 2.75, -0.29, 2.75], ["Zn", -2.65, -2.94, 0.04], ["Zn", 0.05, -2.94, -2.65], ["Zn", 0.01, -2.94, 2.69], ["Zn", 2.7, -2.94, 0.01]]}}}, "notes": {"on all the methods": ["Charges from +4 to −4 were calculated, in a supercell of 54 atoms whose images lie 11.4 Å apart. There, at one mean-value k-point, away from Γ, VASP relaxed 101 defect structures with PBEsol, and then, with r²SCAN, the best at each charge that the defect held. A relaxation stops, often at its first step in the second functional, once it is predicted to gain under 4 meV more in the first or 8 meV in the second (16 after its first step), and that gain is counted. One that runs out of steps may have up to 50 meV left. The size correction (after Kumagai and Oba) uses a static permittivity of 8.5. Of the structures in PBEsol, 44 began from random distortions, at charges of +4, +3, +2, +1, 0, −1 and −2. Where PBEsol left other forms near the best there, the lowest few were relaxed in r²SCAN too. Last, six in PBEsol began from the best structure of a nearby charge. That stage, with its finds carried to nearby charges, lowered the first supercell's own state by 0.15 eV at −2. Afterwards the best structure was relaxed again in r²SCAN with another net moment: 5 μB at −1. Such starting structures were picked by the spins that a hybrid or a second code had found in a first pass, by close d orbitals, or by the next charge's new spin. That gave a lower state, in the first supercell by 0.25 eV at −1 (from 1 to 5 μB).", "Only the nearest neighbours are listed, so longer bonds may be left out.", "Every value leaves out spin–orbit coupling, which in r²SCAN narrows the host's gap by 0.02 eV (1%). It is strong in the 5d shell of W, so any level or spin that involves that shell is less sure.", "The host was relaxed with its symmetry kept. On a coarser k-mesh that both codes took, VASP's gap with the supercell's PAW files differs from our DFT code's in HSE06 by −0.023 eV (−0.7%), and in DD-RSH-CAM by −0.018 eV (−0.4%).", "DD-RSH-CAM's share of exact exchange comes from the electronic permittivity in r²SCAN, and wasn't made self-consistent. Fitted to the screening in the random-phase approximation on r²SCAN's bands, its inverse range is 1.30 Å⁻¹.", "The search can still miss a lower structure. In 91 settled defects of a random sample, twelve further random starting structures at each charge that they held lowered the least energy at some Fermi level by over 0.1 eV in 11, in r²SCAN's first supercell. The median of those falls was 0.4 eV (17% of the gap), and the largest 1.9 eV. Counting unstable charges too, 27 of 424 states fell by over 0.1 eV. This record's values include no such further random structures.", "At a charge of −2, the stage with random starts replaced the search's earlier state, for a gain of under 0.5 eV. That earlier state didn't go on to any larger supercell or hybrid, where it could be the lower. ", "To scale any error here, 0.1 eV is 3% of this crystal's gap in HSE06. The tests and other runs of ours that the methods' notes cite mostly used earlier builds of the programs."], "on r²SCAN": ["Aligned by the mean electrostatic potential, HSE06's valence-band top lies 0.45 eV below r²SCAN's, and its conduction-band bottom 0.22 eV above r²SCAN's, whose gap is 2.70 eV with the supercell's settings. Unless it is said below, a deep level stays put while those edges move, so its depth changes by that edge's shift.", "With r²SCAN, VASP also relaxed the states that are stable or nearly so in a larger supercell, of 128 atoms whose images lie 15.2 Å apart, and corrected them likewise. That changed their energies by +0.02 eV at +3, +0.05 eV at +2, +0.03 eV at +1, +0.03 eV at 0, −0.03 eV at −1 and +0.06 eV at −2. The results include those changes, while the structures and the relaxation that follows a capture are the first cell's. Any other charge takes the change of the nearest one that was repeated. Counting from the valence-band top, the first cell alone gave (+2/+1) at 1.61 eV; (+1/0) at 2.34 eV; (0/−1) at 3.34 eV.", "At a charge of +3, with one unpaired electron and 88% of the atoms' spin on one W, it has 4 S at 2.26 Å, where Zn had 4 S at 2.33 Å. At a charge of +2, with two unpaired electrons and 89% of the atoms' spin on one W, it has 4 S at 2.32 Å, where Zn had 4 S at 2.33 Å. At a charge of +1, with one unpaired electron and 87% of the atoms' spin on one W, it has 4 S at 2.33 Å, where Zn had 4 S at 2.33 Å. At a charge of 0, it has 4 S at 2.35 Å, where Zn had 4 S at 2.33 Å. At a charge of −1, with five unpaired electrons and 88% of the atoms' spin on one W, it has 4 S at 2.38 to 2.50 Å, where Zn had 4 S at 2.33 Å, and lies 0.3 Å off the site.", "Of that relaxation, 0.11 eV is the correction for the cell's size, mostly for the ions' polarisation beyond it. The motion and its forces are only those within the cell. By the forces that set off that motion, the phonons' mean energy is 26 meV, and so the Huang–Rhys factor is 9.9. That makes the band 0.19 eV wide at half its height in the cold, and 0.28 eV at 300 K. The two states' parabolas cross 2.3 eV up, which is the classical barrier to capture without light. Any error in HSE06's gap passes into these energies. Stiff modes rule the phonons' mean energy, so the Huang–Rhys factor is a lower bound. This isn't the light of a transition within W's own d or f shells, which wasn't calculated. In our tests of an earlier version of this method in GaN, emission peaks were 0.15 to 0.9 eV too low, or 4 to 26% of its gap.", "Where W has a partly filled d or f shell, its levels are less sure, since r²SCAN misplaces such a shell. The spin isn't settled, since in the first supercell, with three unpaired electrons the charge of +1 lies only about 0.03 eV higher than with one. That near the valence-band top, and at so high a charge, (+3/+2) may not lie in the gap at all, given the error of the correction for the cell's size.", "With the Fermi level at the valence-band top, the formation energy is 19.77 eV at a charge of −4. By these runs that charge is never stable, and in a larger cell the defect may not keep it.", "At a charge of +4, −2 and −3, where it isn't stable, the last carriers may be the band's own, which only so small a cell holds near the defect. The size correction reaches 3.4 eV in the first supercell, so the energy at a charge of +4 and +3 is less sure. The level (+3/+2) lies inside r²SCAN's own valence band, and would leave the gap if it moved with that edge to HSE06's. The level (0/−1) lies inside r²SCAN's own conduction band, and would leave the gap if it moved with that edge to HSE06's. The level (0/−1) lies so near the conduction-band bottom that the charge −1 may not be stable. HSE06 often makes so wide a gap too narrow, by a few tenths of an eV or, in the widest, by over 2 eV, so levels may lie further from one edge or both than is given, and one just inside the true gap may be missed. The edges' error also passes into the formation energies of charged states, and of those with a shallow or localised carrier.", "The chemical potentials rest on energies at 0 K in r²SCAN, by our DFT code, of the elements, the host and any competing phases, each relaxed within its symmetry and searched for lower magnetic states in small cells. Those phases were picked from lists of known and predicted crystals by earlier calculations and learned potentials' estimates, so one may have been missed. Unmeasured cells that seem to be only the host with a little of the guest weren't counted."], "on HSE06": ["Our DFT code then relaxed the perfect cell and 18 of the defect's structures in HSE06, on the same lattice. The perfect cell's atoms hardly moved. The valence-band top is the perfect cell's highest level, moved by HSE06's step from its k-point to the true top, and the gap of 3.4 eV is HSE06's by our DFT code.", "At each structure's end our DFT code searched for a lower electronic state, with the net spin free. The atoms were held in that search, so it can miss a state that is lower only once they have moved. For the states that count it found none more than 0.03 eV lower.", "At a charge of +1 the defect was also relaxed from the structure and spin that it has in DD-RSH-CAM, which gave no clearly lower state that it holds tightly. At a charge of 0 the defect was also relaxed from the structure and spin that it has in DD-RSH-CAM, which gave no clearly lower state that it holds tightly.", "With r²SCAN, VASP also relaxed the states that are stable or nearly so in a larger supercell, of 128 atoms whose images lie 15.2 Å apart, and corrected them likewise. That changed their energies by +0.02 eV at +3, +0.05 eV at +2, +0.03 eV at +1, +0.03 eV at 0, −0.03 eV at −1 and +0.06 eV at −2. HSE06 wasn't run in that cell, and its energies at those charges are given the same changes. Any other charge takes the change of the nearest one that was repeated.", "As the Fermi level rises through the gap, the defect's charge goes from +2 to +1, then 0, then −1. (+2/+1) lies 1.51 eV above the valence-band top and 1.86 eV below the conduction-band bottom. (+1/0) lies 2.41 eV above the valence-band top and 0.97 eV below the conduction-band bottom. (0/−1) lies 3.14 eV above the valence-band top and 0.24 eV below the conduction-band bottom.", "Counting from the valence-band top, the study from r²SCAN's energies, in the same gap, has (+3/+2) at 0.01 eV; (+2/+1) at 1.59 eV; (+1/0) at 2.35 eV; (0/−1) at 3.28 eV.", "At a charge of +2, with two unpaired electrons and 72% of the atoms' spin on one W, it has 4 S at 2.30 Å, where Zn had 4 S at 2.33 Å. At a charge of +1, with one unpaired electron and 73% of the atoms' spin on one W, it has 4 S at 2.33 Å, where Zn had 4 S at 2.33 Å. At a charge of 0, it has 4 S at 2.33 Å, where Zn had 4 S at 2.33 Å. At a charge of −1, with five unpaired electrons and 68% of the atoms' spin on one W, it has 4 S at 2.40 to 2.53 Å, where Zn had 4 S at 2.33 Å, and lies 0.3 Å off the site.", "The defect's own relaxation in HSE06 gained 0.01 eV at +4, 0.01 eV at +3, 0.01 eV at +2, 0.00 eV at +1, 0.01 eV at 0, 0.02 eV at −1, 0.01 eV at −2, 0.03 eV at −3 and 0.25 eV at −4.", "At a charge of +2 the defect can capture an electron from the conduction-band bottom, which frees 1.86 eV. The atoms then move, by 1.5 amu^½ Å in mass-weighted distance, and give 0.28 eV to phonons, so the emission peaks at 1.58 eV. Of that relaxation, 0.12 eV is the correction for the cell's size, mostly for the ions' polarisation beyond it. The motion and its forces are only those within the cell. By the forces that set off that motion, the phonons' mean energy is 31 meV, and so the Huang–Rhys factor is 9.2. That makes the band 0.22 eV wide at half its height in the cold, and 0.30 eV at 300 K. The two states' parabolas cross 2.2 eV up, which is the classical barrier to capture without light. Any error in HSE06's gap passes into these energies. Stiff modes rule the phonons' mean energy, so the Huang–Rhys factor is a lower bound. This isn't the light of a transition within W's own d or f shells, which wasn't calculated. This hybrid's light, as it's calculated here, wasn't checked against measurement.", "Where W has a partly filled d or f shell, its levels are less sure, since its starting structures and spins come from semilocal functionals, and a hybrid too can misplace such a shell.", "HSE06 often makes so wide a gap too narrow, by a few tenths of an eV or, in the widest, by over 2 eV, so levels may lie further from one edge or both than is given, and one just inside the true gap may be missed."], "on DD-RSH-CAM": ["Our DFT code then relaxed the perfect cell and 17 of the defect's structures in DD-RSH-CAM, on the same lattice. The perfect cell's atoms hardly moved. The valence-band top is the perfect cell's highest level, moved by DD-RSH-CAM's step from its k-point to the true top, and the gap of 4.1 eV is DD-RSH-CAM's by our DFT code. DD-RSH-CAM's share of exact exchange falls from 100% at short range to 18% at long range, which is the inverse of the crystal's electronic permittivity, and is half way between at 0.4 Å.", "At each structure's end our DFT code searched for a lower electronic state, with the net spin free. The atoms were held in that search, so it can miss a state that is lower only once they have moved. At a charge of 0 the state that counts is that search's, with four unpaired electrons, and lies 0.30 eV below the state with two unpaired electrons from which the search began, which is part of its gain on relaxing.", "With r²SCAN, VASP also relaxed the states that are stable or nearly so in a larger supercell, of 128 atoms whose images lie 15.2 Å apart, and corrected them likewise. That changed their energies by +0.02 eV at +3, +0.05 eV at +2, +0.03 eV at +1, +0.03 eV at 0, −0.03 eV at −1 and +0.06 eV at −2. DD-RSH-CAM wasn't run in that cell, and its energies at those charges are given the same changes. Any other charge takes the change of the nearest one that was repeated.", "As the Fermi level rises through the gap, the defect's charge goes from +3 to +2, then +1, then 0, then −1. (+3/+2) lies 0.13 eV above the valence-band top and 3.96 eV below the conduction-band bottom. (+2/+1) lies 1.85 eV above the valence-band top and 2.25 eV below the conduction-band bottom. (+1/0) lies 2.81 eV above the valence-band top and 1.29 eV below the conduction-band bottom. (0/−1) lies 3.57 eV above the valence-band top and 0.52 eV below the conduction-band bottom.", "Counting from the valence-band top, the study from r²SCAN's energies, in HSE06's gap of 3.4 eV, has (+3/+2) at 0.01 eV; (+2/+1) at 1.59 eV; (+1/0) at 2.35 eV; (0/−1) at 3.28 eV.", "At a charge of +3, with one unpaired electron and 73% of the atoms' spin on one W, it has 4 S at 2.25 Å, where Zn had 4 S at 2.33 Å. At a charge of +2, with two unpaired electrons and 74% of the atoms' spin on one W, it has 4 S at 2.30 Å, where Zn had 4 S at 2.33 Å. At a charge of +1, with three unpaired electrons and 74% of the atoms' spin on one W, it has 4 S at 2.37 Å, where Zn had 4 S at 2.33 Å. At a charge of 0, with four unpaired electrons and 72% of the atoms' spin on one W, it has 4 S at 2.38 to 2.42 Å, where Zn had 4 S at 2.33 Å. At a charge of −1, with five unpaired electrons and 70% of the atoms' spin on one W, it has 4 S at 2.40 to 2.53 Å, where Zn had 4 S at 2.33 Å, and lies 0.3 Å off the site.", "The defect's own relaxation in DD-RSH-CAM gained 0.01 eV at +4, 0.02 eV at +3, 0.02 eV at +2, 0.02 eV at +1, 0.31 eV at 0, 0.03 eV at −1, 0.04 eV at −2, 0.07 eV at −3 and 0.29 eV at −4.", "At a charge of +2 the defect can capture an electron from the conduction-band bottom, which frees 2.25 eV. The atoms then move, by 3.3 amu^½ Å in mass-weighted distance, and give 0.47 eV to phonons, so the emission peaks at 1.78 eV. Of that relaxation, 0.11 eV is the correction for the cell's size, mostly for the ions' polarisation beyond it. The motion and its forces are only those within the cell. By the forces that set off that motion, the phonons' mean energy is 35 meV, and so the Huang–Rhys factor is 13. That makes the band 0.30 eV wide at half its height in the cold, and 0.39 eV at 300 K. The two states' parabolas cross 1.7 eV up, which is the classical barrier to capture without light. Any error in DD-RSH-CAM's gap passes into these energies. Stiff modes rule the phonons' mean energy, so the Huang–Rhys factor is a lower bound. This isn't the light of a transition within W's own d or f shells, which wasn't calculated. This hybrid's light, as it's calculated here, wasn't checked against measurement.", "Where W has a partly filled d or f shell, its levels are less sure, since its starting structures and spins come from semilocal functionals, and a hybrid too can misplace such a shell. That near the valence-band top, and at so high a charge, (+3/+2) may not lie in the gap at all, given the error of the correction for the cell's size."]}, "run_times": ["HSE06 single point, with a search for lower states, in our DFT code, 2 runs (54 atoms): 101 to 652 s each on 8 vCPUs (AMD EPYC).", "HSE06 relaxation, with a search for lower states, in our DFT code, 19 runs (54 atoms): 49 to 2,049 s each on 8 vCPUs (AMD EPYC, Intel Xeon).", "HSE06 band edges of the host in our DFT code (2 atoms): 5 s on 16 vCPUs (AMD EPYC).", "DD-RSH-CAM single point, with a search for lower states, in our DFT code, 2 runs (54 atoms): 145 to 1,323 s each on 8 vCPUs (AMD EPYC, Intel Xeon).", "DD-RSH-CAM relaxation, with a search for lower states, in our DFT code, 19 runs (54 atoms): 76 to 2,483 s each on 8 vCPUs (AMD EPYC, Intel Xeon).", "DD-RSH-CAM band edges of the host in our DFT code (2 atoms): 6 s on 16 vCPUs (AMD EPYC).", "HSE06 single point of a reference in our DFT code, 2 runs (1 to 2 atoms): 14 to 24 s each on 8 vCPUs (AMD EPYC).", "r²SCAN single point, with a search for lower states, in our DFT code, 6 runs (54 atoms): 53 to 683 s each on 8 vCPUs (AMD EPYC, Intel Xeon).", "r²SCAN single point of a reference in our DFT code, 2 runs (1 to 2 atoms): 3 to 7 s each on 8 vCPUs (AMD EPYC).", "G₀W₀ of the host in our DFT code (2 atoms): 7 s on 16 vCPUs (AMD EPYC).", "G₀W₀ of a doped supercell in our DFT code (54 atoms): 121 s on 16 vCPUs (Intel Xeon)."]}